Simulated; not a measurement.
{"formula": "KRhSeS", "space_group": "R3m", "property": "band gap", "method": {"name": "HSE06, without phonons or spin–orbit coupling, but for the values that name the coupling", "program": "dft", "known_error": "In our tests on 13 compounds of Ru, Rh or Os without moments, to which it gave under 2.3 eV, HSE06's gap was always wider than the measured one, by 0.35 eV on average."}, "notes": ["HSE06's band edges were sought on its k-mesh, at points where the ground state's bands lie at or near their edges, and where its own levels pointed to a narrower gap. So a place that symmetry doesn't fix is usually taken from those bands, and is only rough.", "Coordinates of k are in the reciprocal axes of the conventional cell."], "values": {"band_gap_eV": 2.02, "gap_type": "indirect", "valence_top_at": "near k = (0, 0.14, 1.33)", "conduction_bottom_at": "near k = (0, 0.26, 0.96)", "least_direct_gap_eV": 2.21, "least_direct_gap_at": "near k = (0, 0.23, 1)", "band_gap_with_spin_orbit_eV": 1.98}, "structure": {"cell": {"a": 3.747, "c": 21.329}, "sites": [["K", "3a", 0, 0, 0], ["Rh", "3a", 0, 0, 0.1607], ["Se", "3a", 0, 0, 0.5523], ["S", "3a", 0, 0, 0.7731]], "relaxed_in": "r²SCAN", "starting_structure": "a calculated one from the Alexandria database"}, "ground_state": {"method": "r²SCAN", "program": "dft", "energy_above_hull_meV_per_atom": 20, "band_gap_eV": 1.2, "magnetic_order": "none"}, "notes_on_the_results": {"notes": ["At their nearest, the two edges' k-points lie 0.25 Å⁻¹ apart.", "The gap with spin–orbit coupling is HSE06's, less the 0.04 eV that the coupling takes from the gap in r²SCAN on this structure."]}, "run_times": {"this_property": ["HSE06 single point with band energies (4 atoms, 196 k-points, bands at 5 k-points): 26 s on 16 vCPUs (Intel Xeon).", "r²SCAN+SOC single point with band energies (4 atoms, 108 k-points, with a search for the band edges over many further k-points): 10 s on 16 vCPUs (Intel Xeon).", "Together these used 9.6 vCPU-minutes.", "Of these, the runs added for a study of the band edges with spin–orbit coupling (methods run: r²SCAN+SOC) used 2.7 vCPU-minutes.", "A calculation may also rest on runs that weren't added for it."]}}